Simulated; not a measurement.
{"material": "amorphous Sn₀.₇La₀.₃O₁.₈₅ on InAs", "family": "amorphous insulators on silicon, germanium and other cubic channels", "design": {"channel": "InAs", "host": "Sn", "guest": "La", "share": 0.3, "nitrogen": 0}, "what": "band alignment of amorphous Sn₀.₇La₀.₃O₁.₈₅ and InAs(001), as the mean of 10 stacks", "method": "A stack is periodic, with two abrupt interfaces on InAs(001), and has no native oxide, interlayer, hydrogen or fixed charge. Both of the channel's faces end in In. The insulator has just enough extra anions to take the electrons of the faces' cut bonds. The insulator was melted and quenched between the faces by the learned potential PET-MAD, with every mass set to 25 u, under restraints that keep the channel whole, its back bonds free of anions, the anions apart and the film unpolarised. Then r²SCAN relaxed it for up to about eight steps at one k-point, with the channel's inner planes held, and lined up the two sides by the potentials at their atoms. The insulator's edges are medians over 6 cells of the glass alone, which PET-MAD quenched and r²SCAN relaxed. They are from PBE0 with 1/ε∞ of exact exchange, in one snapshot of PET-MAD's zero-point and 300 K vibrations. The channel's edges are HSE06's at r²SCAN's lattice, with the valence edge raised as spin–orbit coupling raises r²SCAN's. The code is our DFT code, but for the channel's lattice and spin–orbit shift and the glass's ε∞, which are VASP's. The optical permittivity is from r²SCAN in VASP.", "check_against_measurements": {"summary": "This method failed its check, against internal photoemission from one group on 12 channels and photoemission from seven groups on silicon. Between channels, a change in the insulator's conduction edge over the channel's valence edge was 0.68 eV off (root mean square), where 0.5 was allowed and predicting no change gives 0.70. A change of insulator was 0.69 eV off for electrons, against 0.64, and 0.87 for holes, against 0.92. Without silica, both were about twice as far off as predicting no change. Against internal photoemission, the conduction edges of insulators other than silica lay 0.5 eV too low on silicon, on average, and 0.5 eV too high on germanium. Barriers for holes were 0.7 eV too high on average, and Al₂O₃'s and HfO₂'s on silicon 0.9 to 2.3 eV too high. Nine of the alloy channels weren't compared, SiGe among them. The channel's gap, which the barrier for electrons subtracts, is unchecked, as are the density, the permittivity and the bonds.", "properties": {}}, "caveats": ["The potential feels no long-range field, and it sets where the ions near the interface end up, and so the interface's dipole. Melting eight pairs again in r²SCAN moved their mean barriers by up to 0.7 eV, and the standard errors leave that out.", "A stack has a gap if r²SCAN gives it over 0.3 eV at its one k-point. The others are averaged in, and the mean is unsound if they are the majority.", "By our own rule, a cell is partly crystallised if its cations' strongest Bragg peak is over half a perfect crystal's. Glassy ones have 0.15 to 0.4 of it, and some lie between.", "The hybrid's gaps of these glasses can miss those of real films by about 2 eV either way. Silica's is 9.9 eV against a measured 8.9 (Afanas'ev and Stesmans, 2000)."], "percent_of_stacks_with_a_gap": 70.0, "channel_gap_ev": 0.236, "values": {"electron_barrier_ev": 0.763, "hole_barrier_ev": 2.848, "insulator_gap_ev": 3.846, "density_g_cm3": 6.226, "optical_permittivity": 3.986}, "standard_errors_of_sampling": {"electron_barrier_ev": 0.095, "hole_barrier_ev": 0.09, "insulator_gap_ev": 0.067, "density_g_cm3": 0.053, "optical_permittivity": 0.059}, "standard_deviation_between_stacks_ev": 0.265, "with_the_glass_edges_from": {"r2scan": {"electron_barrier_ev": 0.26, "hole_barrier_ev": 1.815}, "hse06": {"electron_barrier_ev": 0.489, "hole_barrier_ev": 2.596}, "dielectric_dependent_pbe0_at_rest": {"electron_barrier_ev": 0.854, "hole_barrier_ev": 2.981}}, "partly_crystallised_but_counted_with_the_rest": {"stacks": "0 of 10", "cells_of_the_glass": "0 of 6"}, "definitions": "The barrier for holes is the channel's valence edge less the insulator's, and that for electrons is the insulator's conduction edge less the channel's. By our own rule, the glass's valence edge passes over one filled level for every 20 anions, which in oxides usually puts it 0.2 to 0.7 eV under the highest, and with nitrogen can put it further. Its conduction edge passes over up to as many empty levels that are spread over fewer than ten atoms.", "run_times": ["r²SCAN and HSE06 on the channel's crystal in our DFT code (8 atoms): 52 s on 16 vCPUs (AMD EPYC).", "melt, quench and vibrations of the glass with PET-MAD, 6 runs (114 atoms): 973 to 2,774 s each on 4 vCPUs (AMD EPYC, Intel Xeon).", "r²SCAN relaxation of the glass in our DFT code, 6 runs (114 atoms): 178 to 932 s each on 16 vCPUs (AMD EPYC, Intel Xeon).", "levels of the glass in our DFT code, once with HSE06 and twice with dielectric-dependent PBE0, 6 runs (114 atoms): 423 to 770 s each on 16 vCPUs (AMD EPYC, Intel Xeon).", "melt and quench of the insulator on the channel with PET-MAD, 10 runs (254 atoms): 618 to 1,556 s each on 16 vCPUs (AMD EPYC, Intel Xeon).", "r²SCAN relaxation of the stack in our DFT code, 10 runs (254 atoms): 526 to 1,559 s each on 16 vCPUs (AMD EPYC, Intel Xeon)."]}